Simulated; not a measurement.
{"formula": "BaAg2GeTe3S", "space_group": "P1", "property": "Seebeck coefficient against doping and temperature", "of": {"carriers": "holes"}, "method": {"name": "Boltzmann equation at a constant relaxation time, on r²SCAN's bands with spin–orbit coupling and without rVV10", "program": "The DFT code and BoltzTraP2 26.3.1", "known_error": "In our tests on 18 doped crystals with gaps under 1 eV in r²SCAN, it missed 76 measured coefficients by 24 μV/K in the median, and nine in ten by under 100."}, "notes": ["BoltzTraP2 interpolated the bands from 310 k-points that symmetry leaves distinct, and misses further points near the edges by about 2 meV.", "The undoped values hang on the gap, and the coefficient above all on the assumption that electrons and holes have the same relaxation time. At 300 K they hold only for a perfect crystal, since a real one's defects can outnumber so few carriers.", "Each mass is that of one parabolic band with as many holes and the same conductivity or Seebeck coefficient. Those are of the holes alone, and count the undoped crystal's own among them.", "The values without an axis are for grains of all orientations side by side. In so low a symmetry the axes are the conductivity's principal ones, which are found anew at each doping and temperature.", "While one sign of carrier conducts, the coefficient depends on how the relaxation time changes with energy, and not on its length. The second set of values has scattering in proportion to the density of states, which in doped crystals missed measurements by more, nearly always falling short, and sometimes had the wrong sign.", "The highest power factor is sought among the dopings of 10¹⁷ to 10²¹ per cm³ that give the coefficient the carriers' own sign, and leave the Fermi level within 0.5 eV of the gap.", "Doping only moves the Fermi level in the static crystal's bands, which is crude at 10²¹ per cm³. Phonon drag and polarons are left out, and whether the crystal can be so doped or so heated isn't calculated.", "The remaining notes are on the crystal's structure and ground state.", "r²SCAN+rVV10 puts Cu's and Ag's filled d levels too high, so such a compound's gap is typically 0.6 to 1.1 eV too narrow, and can close."], "caution": "Some of these results are doubtful; see the notes after them.", "values": {"net_doping_per_cm3": [1e+18, 1e+19, 1e+20, 1e+21], "seebeck_coefficient_microvolt_per_K": {"300 K": [418, 235, 81, 26], "600 K": [46, 270, 143, 50], "900 K": [-9, 101, 184, 71]}, "seebeck_coefficient_with_scattering_by_density_of_states_microvolt_per_K": {"300 K": [361, 186, 49, -25], "600 K": [-31, 201, 93, -24], "900 K": [-59, 24, 117, -14]}, "seebeck_coefficient_by_axis_microvolt_per_K": {"best conducting": {"300 K": [420, 233, 78, 28], "600 K": [100, 280, 139, 54], "900 K": [24, 139, 182, 76]}, "second": {"300 K": [423, 238, 84, 23], "600 K": [54, 275, 146, 43], "900 K": [-8, 110, 187, 59]}, "third": {"300 K": [405, 233, 85, 25], "600 K": [-68, 231, 147, 54], "900 K": [-71, 8, 182, 79]}}, "conductivity_over_relaxation_time_1e18_per_ohm_m_s": {"300 K": [0.05, 0.49, 4.7, 29], "600 K": [0.25, 0.52, 4.4, 27], "900 K": [0.97, 1.0, 4.1, 26]}, "conductivity_over_relaxation_time_by_axis_1e18_per_ohm_m_s": {"best conducting": {"300 K": [0.078, 0.77, 7.2, 43], "600 K": [0.33, 0.78, 6.7, 41], "900 K": [1.3, 1.4, 6.1, 38]}, "second": {"300 K": [0.046, 0.46, 4.6, 28], "600 K": [0.23, 0.5, 4.3, 27], "900 K": [0.93, 1.0, 4.1, 25]}, "third": {"300 K": [0.025, 0.24, 2.4, 15], "600 K": [0.17, 0.27, 2.3, 15], "900 K": [0.71, 0.69, 2.2, 14]}}, "undoped_seebeck_coefficient_microvolt_per_K": {"300 K": -40, "600 K": -25, "900 K": -23}, "undoped_seebeck_coefficient_with_scattering_by_density_of_states_microvolt_per_K": {"300 K": -123, "600 K": -88, "900 K": -68}, "undoped_seebeck_coefficient_by_axis_microvolt_per_K": {"best conducting": {"300 K": 36, "600 K": 20, "900 K": 9}, "second": {"300 K": -42, "600 K": -21, "900 K": -23}, "third": {"300 K": -176, "600 K": -112, "900 K": -77}}, "undoped_conductivity_over_relaxation_time_1e18_per_ohm_m_s": {"300 K": 0.0076, "600 K": 0.24, "900 K": 0.97}, "undoped_conductivity_over_relaxation_time_by_axis_1e18_per_ohm_m_s": {"best conducting": {"300 K": 0.01, "600 K": 0.32, "900 K": 1.3}, "second": {"300 K": 0.007, "600 K": 0.23, "900 K": 0.93}, "third": {"300 K": 0.0056, "600 K": 0.18, "900 K": 0.72}}, "undoped_carriers_of_each_sign_per_cm3": {"300 K": 7.1e+16, "600 K": 2.4e+18, "900 K": 1e+19}, "fermi_level_below_the_valence_band_top_eV": {"300 K": [-0.06, 0.01, 0.12, 0.46], "600 K": [-0.12, -0.05, 0.1, 0.43], "900 K": [-0.14, -0.1, 0.07, 0.41]}, "conductivity_mass_in_electron_masses": {"300 K": [0.57, 0.58, 0.6, 0.99], "600 K": [0.6, 0.61, 0.64, 1.0], "900 K": [0.66, 0.66, 0.7, 1.1]}, "seebeck_mass_in_electron_masses": {"300 K": [0.59, 0.6, 0.61, 0.85], "600 K": [0.61, 0.61, 0.61, 0.85], "900 K": [0.63, 0.63, 0.64, 0.81]}, "highest_power_factor_over_relaxation_time_1e10_W_per_m_K2_s": {"300 K": 3.4, "600 K": 9.0, "900 K": 16}, "doping_at_that_power_factor_per_cm3": {"300 K": 4e+19, "600 K": 1e+20, "900 K": 2e+20}, "seebeck_coefficient_at_that_power_factor_microvolt_per_K": {"300 K": 131, "600 K": 140, "900 K": 134}, "gap_of_these_bands_eV": 0.26}, "structure": {"cell": {"a": 6.524, "b": 7.013, "c": 6.829, "alpha": 114.2, "beta": 114.47, "gamma": 98.97}, "sites": [["Ag", "1a", 0, 0, 0], ["Ag", "1a", 0.2542, 0.241, 0.8432], ["Ba", "1a", 0.2477, 0.6668, 0.5414], ["Ge", "1a", 0.6744, 0.2162, 0.5119], ["Te", "1a", 0.6694, 0.2011, 0.1248], ["Te", "1a", 0.7518, 0.8579, 0.4951], ["Te", "1a", 1.0478, 0.5688, 0.9251], ["S", "1a", 0.3159, 0.2054, 0.4721]], "relaxed_in": "r²SCAN+rVV10", "starting_structure": "a calculated one from the Open Quantum Materials Database"}, "ground_state": {"method": "r²SCAN+rVV10", "program": "dft", "energy_above_hull_meV_per_atom": 49, "magnetic_order": "none"}, "notes_on_the_results": {"notes": ["The undoped crystal's own electrons and holes change the coefficient by 10 μV/K or more up to 10¹⁹ per cm³ at 600 K and up to 10¹⁹ at 900 K, and the second set's often at heavier doping and lower temperature too. Those values, of which some even have their sign reversed, hang on the gap, and on giving electrons and holes the same relaxation time. r²SCAN usually makes a gap too narrow. HSE06 gives these bands a gap of 0.65 eV.", "The bands have a gap of 0.26 eV, against a gap of 0.25 eV without spin–orbit coupling.", "Within 0.3 eV of their top, the valence bands have maxima at a point near k = (0.43, 0.5, −0.49) (2 valleys, in one spin–orbit branch). Here k is in the reciprocal axes of the conventional cell. Valleys with a barrier of under 15 meV between them count as one. Where the coupling parts the spins, a valley that is named for a point may lie beside it.", "The remaining notes are on the crystal's structure and ground state.", "The crystal's relaxation moved far from the starting structure."]}, "run_times": {"this_property": ["r²SCAN single point (8 atoms, 48 k-points): 16 s on 4 vCPUs (AMD EPYC).", "r²SCAN single point (8 atoms, 180 k-points): 12 s on 16 vCPUs (AMD EPYC).", "r²SCAN single point with band energies (8 atoms, 100 k-points, bands at 301 k-points): 27 s on 16 vCPUs (AMD EPYC).", "r²SCAN single point with band energies, 2 runs (8 atoms, 100 k-points): 30 s (bands at 15 k-points) and 32 s (bands at 24 k-points) on 4 vCPUs (AMD EPYC).", "r²SCAN+SOC single point with band energies, 3 runs (8 atoms, 96 k-points): from 65 s (bands at 121 k-points) to 79 s (bands at 117 k-points) on 16 vCPUs (Intel Xeon), summing to 3.7 min.", "BoltzTraP2, band interpolation and Boltzmann transport (8 atoms, 6 bands, 310 irreducible k-points): 7 s on 4 vCPUs (AMD EPYC).", "BoltzTraP2, band interpolation and search for valleys (8 atoms, 6 bands, 310 irreducible k-points): 5 s on 4 vCPUs (AMD EPYC).", "Together these used 76 vCPU-minutes."]}}